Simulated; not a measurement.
{"formula": "Ni3IrSi2", "space_group": "Pmc2_1", "property": "relaxed structure and formation energy", "method": {"name": "r²SCAN", "program": "dft", "known_error": "On alloys and other crystals with few anions or none in our tests, it missed measured formation enthalpies by 0.05 eV per atom and volumes by 1.5% on average. Its competing phases and elements may have used any of our builds. Put on one zero, their energies agreed within 0.13 meV per atom in nine of ten, but about one magnetic run in fifty ended in another state."}, "notes": ["A learned potential took the relaxation's first steps, and DFT finished it. No distortion of lower symmetry was looked for, except any that an order of spins or orbitals brings, so the crystal may be unstable against one.", "The values with spin–orbit coupling rest on a further run, with no atom moved. All the others leave it out.", "The hull is built from a list of measured and predicted phases of these elements, in the same method. Most of those were relaxed by a learned potential and then loosely by DFT, which in a few left the potential's cell as it was.", "In our tests the cohesive energies of 22 transition metals missed by 0.4 eV per atom on average, and a compound carries its elements' errors in proportion.", "The states at the Fermi level are averaged over about 0.1 eV.", "A label such as Ni1 counts that element's sites, in the structure's order.", "The formation energy is relative to ferromagnetic fcc Ni, fcc Ir and diamond Si.", "Our list of phases has no other structure of this formula, so none was compared."], "structure": {"cell": {"a": 3.64, "b": 6.907, "c": 5.519}, "sites": [["Ni", "2a", 0, 0.0705, 0], ["Ni", "2a", 0, 0.3009, 0.3968], ["Ni", "2b", 0.5, 0.1877, 0.6908], ["Ir", "2b", 0.5, 0.4262, 0.0794], ["Si", "2a", 0, 0.3742, 0.7948], ["Si", "2b", 0.5, 0.119, 0.29]], "relaxed_in": "r²SCAN", "before_relaxation": {"source": "a calculated one from the Alexandria database", "space_group": "Pmc2_1", "cell": {"a": 3.686, "b": 7.01, "c": 5.525}, "sites": [["Ni", "2a", 0, 0.0668, 0], ["Ni", "2a", 0, 0.3024, 0.3942], ["Ni", "2b", 0.5, 0.1859, 0.6921], ["Ir", "2b", 0.5, 0.4299, 0.0788], ["Si", "2a", 0, 0.3717, 0.7971], ["Si", "2b", 0.5, 0.1216, 0.2861]]}}, "values": {"formation_energy_eV_per_atom": -0.555, "energy_above_hull_meV_per_atom": 0, "cohesive_energy_eV_per_atom": 5.62, "band_gap_eV": 0.0, "states_at_fermi_level_per_eV_per_atom": 0.27, "unenhanced_sommerfeld_coefficient_mJ_per_K2_per_mol_of_atoms": 0.63, "density_g_per_cm3": 10.16, "volume_Å3_per_atom": 11.56, "magnetic_order": "none", "formation_energy_with_spin_orbit_eV_per_atom": -0.545, "band_gap_with_spin_orbit_eV": 0.0, "states_at_fermi_level_with_spin_orbit_per_eV_per_atom": 0.27, "dimensions_of_bonding": 3, "is_polar": true, "nearest_neighbours_Å": {"Ni–Si": 2.19, "Ir–Si": 2.42}, "neighbours": {"Ni1": "5 Si (1 at 2.38, 2 at 2.45 and 2 at 2.52 Å) and 8 Ni at 2.62 to 2.93 Å", "Ni2": "4 Si (1 at 2.25, 2 at 2.29 and 1 at 2.31 Å), 4 Ni (2 at 2.56, 1 at 2.63 and 1 at 2.71 Å) and 4 Ir (2 at 2.67 and 2 at 2.81 Å) [distorted cuboctahedron]", "Ni3": "4 Si (1 at 2.19, 1 at 2.26 and 2 at 2.30 Å), 6 Ni (2 at 2.56, 2 at 2.62 and 2 at 2.76 Å) and 2 Ir at 2.70 and 2.74 Å [distorted cuboctahedron]", "Ir": "5 Si (1 at 2.42, 2 at 2.43 and 2 at 2.57 Å), 6 Ni at 2.67 to 2.81 Å and 2 Ir at 2.94 Å", "Si1": "5 Ni at 2.25 to 2.38 Å and 4 Ir (2 at 2.43 and 2 at 2.57 Å)", "Si2": "8 Ni at 2.19 to 2.52 Å and 1 Ir at 2.42 Å"}, "shortest_distances_of_other_pairs_Å": {"Si–Si": 3.21}, "lowest_mixture_of_other_formulas": [{"formula": "Ni2Si", "space_group": "Pnma", "share_of_atoms": 0.5, "formation_energy_eV_per_atom": -0.529, "structure_is_from": "the Materials Project"}, {"formula": "NiIrSi", "space_group": "F-43m", "share_of_atoms": 0.5, "formation_energy_eV_per_atom": -0.581, "structure_is_from": "OQMD"}], "energy_above_that_mixture_meV_per_atom": 0}, "notes_on_the_results": {"notes": ["The relaxed crystal is itself among the listed phases, one from Alexandria.", "No lower state came from starting with parallel spins."]}, "run_times": {"relaxation_and_ground_state": ["The learned potential PET-OMat, first guess at the structure, which DFT may not use (12 atoms): 12 s on 4 vCPUs (AMD EPYC).", "r²SCAN single point, 5 runs (12 atoms): from 16 s (240 k-points, light settings) to 39 s (660 k-points) on 4 vCPUs (AMD EPYC), summing to 2.3 min.", "r²SCAN relaxation (12 atoms, 280 k-points, 6 steps): 14 s on 16 vCPUs (AMD EPYC).", "r²SCAN single point with band energies (12 atoms, 320 k-points, bands at 270 k-points): 17 s on 16 vCPUs (AMD EPYC).", "r²SCAN single point with density of states (12 atoms, 192 k-points, 1,536-point k-mesh for the density of states): 17 s on 16 vCPUs (AMD EPYC).", "r²SCAN+SOC single point with density of states (12 atoms, 192 k-points, 1,536-point k-mesh for the density of states): 52 s on 16 vCPUs (AMD EPYC).", "Together these used 37 vCPU-minutes."]}}